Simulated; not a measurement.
{"formula": "BaPa4O10", "space_group": "I4/mmm", "property": "magnetic ordering temperature, exchange couplings and magnons", "method": {"name": "r²SCAN linear response, with a classical Monte Carlo", "program": "The DFT code and UppASD 6.0.2", "known_error": "Our tests had too few crystals with such spins to give its error, but a weak ferromagnet's temperature can be over ten times too high."}, "notes": ["These values belong to the calculated collinear order, which may well not be the real one, and another order would have others.", "The spins are turned slightly, with all the electrons free to relax, and the energy is mapped on E = −Σ J e·e over pairs of unit vectors, so a positive J favours parallel spins.", "The response is on a k-mesh of 675 points, with 162 empty bands and a smearing of 0.1 eV.", "The Curie–Weiss temperature is much rougher than an ordering temperature, and can have the wrong sign where couplings compete.", "An element's sites are numbered as they come in the structure.", "The remaining notes are on the crystal's structure and ground state.", "Few compounds of Pa have been made, so a missing competing phase is likelier than usual.", "A partly filled 5f shell has several states in r²SCAN, and a calculation can end in one that is up to 0.1 eV per atom above the lowest, with another gap and another ranking of the magnetic orders.", "r²SCAN can give a metal moments that are too large, or that the real one lacks, and can choose the wrong order."], "caution": "Some of these results are doubtful; see the notes after them.", "structure": {"cell": {"a": 3.85, "c": 28.711}, "sites": [["Ba", "2a", 0, 0, 0], ["Pa", "4e", 0, 0, 0.2016], ["Pa", "4e", 0, 0, 0.3969], ["O", "4d", 0, 0.5, 0.25], ["O", "8g", 0, 0.5, 0.0654], ["O", "8g", 0, 0.5, 0.1566]], "relaxed_in": "r²SCAN", "starting_structure": "a calculated one from the Alexandria database"}, "values": {"curie_temperature_K": null}, "ground_state": {"method": "r²SCAN", "program": "dft", "energy_above_hull_meV_per_atom": 12, "magnetic_order": "ferromagnetic", "kind_of_order_is_decided_in_this_method": false}, "notes_on_the_results": {"notes": ["Because of the f moments of Pa, none of the figures below is given as a value.", "An oxide or a halide without a gap is often a false metal, whose couplings can be far from the real crystal's.", "In this calculation it is a metal. Its spins are Pa1 0.86 μB, with what they induce around them. The moment on Pa2 (0.12 μB) counts as induced, and not as a spin. Spin–orbit coupling is left out, and the functional describes the f moments of Pa badly, so what follows may be far from the truth.", "The chief couplings in meV, each with the first atom's number of such neighbours: Pa1–Pa1 +11.1 (4 at 3.85 Å), +14.9 (4 at 3.89 Å), +2.4 (4 at 5.45 Å), −1.1 (8 at 6.69 Å), −0.08 (4 at 12.20 Å).", "All of one atom's couplings add up to: Pa1 +102 meV. The model fades them out between 7 and 14 Å, and each sum is of the faded ones, though the chief couplings are given whole.", "Cooled in UppASD, the model ends in a spiral or canted state, 0.08 meV per spin below this order. That gain is 0.2% of the cooled state's energy. In that state the Pa1–Pa1 pairs at 12.20 Å that are parallel in this order have a mean cosine of −0.89, and the Pa1–Pa1 pairs at 12.80 Å that are parallel in this order have a mean cosine of −0.89.", "In a classical Monte Carlo (UppASD) the cooled state orders at 186 K, against 395 K in mean field. That state isn't the collinear order that was calculated. In one direction its order has next to no stiffness, since its layers or chains are hardly coupled or since couplings cancel, and a lone layer or chain of such spins never quite orders. So the Monte Carlo's figure is only an estimate: the temperature at which the order spreads across the finite sample that was simulated, or across one of its layers. Whether and where the real crystal orders would depend on its anisotropy and on quantum fluctuations, which are left out. In at least one direction its spins are joined only by pairs over 10.5 Å apart, whose couplings the model mostly or wholly fades out, so the metal's own may be stronger. The Curie–Weiss temperature is +394 K.", "The remaining notes are on the crystal's structure and ground state.", "The ground state's moments on protactinium are the spins alone, without the orbital moments that spin–orbit coupling brings. The real moments on protactinium, and their order, may be quite different, or they may vanish.", "The magnetic order is undecided, since the lowest states are too close to rank with confidence.", "The ground state's Fermi level lies about 0.5 eV above a gap of about 2.3 eV, with 2 electrons between them for every 15 atoms. r²SCAN puts the filled 5f levels of protactinium too high and the empty ones too low, which can close a gap, and then makes its magnetic order unreliable. Such salts are usually insulators, so the real crystal may well have a gap.", "Spin–orbit coupling takes the ground state's density of states at the Fermi level from 0.30 to 0.53 per eV per atom. So large a change may come from a sharp peak, and is then unreliable.", "Spin–orbit coupling takes the ground state's largest spin moment from 0.52 to 0.35 μB."]}, "run_times": {"this_property": ["r²SCAN single point (15 atoms, 81 k-points, spin-polarised, light settings): 15 s on 4 vCPUs (Intel Xeon).", "r²SCAN single point with exchange couplings (15 atoms, 675 k-points, spin-polarised): 31 min on 32 vCPUs (Intel Xeon).", "UppASD, classical Heisenberg Monte Carlo temperature scan with the model's ground state (2 spins and 101 couplings per cell, supercells of some thousands of spins): 47 s on 16 vCPUs (Intel Xeon).", "Together these used 17 vCPU-hours."]}}